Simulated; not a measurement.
{"formula": "Tb3Fe5O12", "space_group": "Ia-3d", "property": "relaxed structure and ground state", "method": {"name": "revPBE", "program": "Our DFT code and perhaps", "in_general": "The crystal is relaxed with density functional theory in our DFT code, a plane-wave PAW code, using revPBE, a GGA functional, with spin. DFT starts from a learned potential's guess (PET-MAD or PET-OMat) where that lies near the starting structure, and from the starting structure too where the guess goes far. A few collinear magnetic orders are tried wherever a moment survives, and the relaxation keeps the starting symmetry unless such an order lowers it. All this is at 0 K, for perfectly ordered crystals, without zero-point energy, spin–orbit coupling, a Hubbard U or long-range dispersion forces.", "caveats": ["Holding 4f in the core can leave false steps in formation energy against La and Lu, which keep it in the valence. We haven't measured them in revPBE. A frozen 4f shell overstates the lanthanides' contraction. In our r²SCAN tests against measured cells, insulators' volumes were typically 2% too large with Pr or Nd and 1 to 2% too small with Dy to Tm, against 0.5% too large with Y, La or Lu.", "Our PAW files hold the 4f electrons of Tb in the core, as those of a trivalent ion, so its 4f moments and levels are left out unless a method treats that shell by name."]}, "notes": ["Tb is calculated as trivalent, with its 4f electrons held in the core, so their moment and levels are left out. Its PAW file is pslibrary's, regenerated by Quantum ESPRESSO 7.5's atomic code with an added f projector that was set by agreement with VASP.", "Holding 4f in the core can leave false steps in formation energy against La and Lu, which keep it in the valence. We haven't measured them in revPBE. A frozen 4f shell overstates the lanthanides' contraction. In our r²SCAN tests against measured cells, insulators' volumes were typically 2% too large with Pr or Nd and 1 to 2% too small with Dy to Tm, against 0.5% too large with Y, La or Lu."], "caution": "Some of these results are doubtful; see the notes after them.", "structure": {"cell": {"a": 12.545}, "sites": [["Tb", "24c", 0.125, 0, 0.25], ["Fe", "16a", 0, 0, 0], ["Fe", "24d", 0.375, 0, 0.25], ["O", "96h", 0.0274, 0.0555, 0.6506]], "relaxed_in": "revPBE", "starting_structure": "a measured one from the Crystallography Open Database", "before_relaxation": {"space_group": "Ia-3d", "cell": {"a": 12.435}, "sites": [["Tb", "24c", 0.125, 0, 0.25], ["Fe", "16a", 0, 0, 0], ["Fe", "24d", 0.375, 0, 0.25], ["O", "96h", 0.0271, 0.0562, 0.6495]]}}, "values": {"volume_Å3_per_atom": 12.34, "density_g_per_cm3": 6.38, "formation_energy_eV_per_atom": -2.041, "band_gap_eV": 0.77, "least_direct_gap_eV": 0.84, "magnetic_order_without_4f_moments": "ferrimagnetic", "net_spin_moment_without_4f_moments_μB_per_formula_unit": 5.0, "largest_atomic_spin_moment_without_4f_moments_μB": 3.61}, "measured": ["Measured at an unlisted temperature: a = 12.435 Å (Izvestiya Akademii Nauk SSSR, Neorganicheskie Materialy 9, 809, 1973; COD 1525935). The relaxed volume is 2.7% larger. In the measured cell, the relaxed fractional coordinates put every atom within 0.02 Å of its measured place."], "notes_on_the_results": {"notes": ["Relaxed Tb₃Fe₅O₁₂: space group Ia-3d, 80 atoms in the primitive cell, 12.34 Å³ per atom, 6.38 g/cm³", "Neighbours: Tb has 8 O (4 at 2.39 and 4 at 2.48 Å). Fe1 has 6 O at 2.04 Å [FeO₆ octahedron, angles 84 to 96°]. Fe2 has 4 O at 1.88 Å [FeO₄ tetrahedron, angles 99 to 115°]. O has 2 Fe at 1.88 and 2.04 Å (127° apart) and 2 Tb at 2.39 and 2.48 Å. The shortest Tb–Fe distance is 3.14 Å, Fe–Fe 3.51 Å and Tb–Tb 3.84 Å.", "Formation energy: −2.041 eV per atom, from hcp Tb (space group P6_3/mmc), ferromagnetic bcc Fe (space group Im-3m) and O₂ molecules.", "Magnetism: ferrimagnetic, with a net moment of 5.00 μB per formula unit (μ₀M = 0.236 T). Spins are opposed in all of the Fe1–Fe2 pairs at 3.51 Å and in none of the Fe2–Fe2 pairs at 3.84 Å. The moments within atomic spheres, whose radii are about 0.4 of each atom's shortest bond and so grow with it, are Fe1 −3.61, Fe2 3.37, O 0.08 μB. Tb's 4f moment is left out, since its 4f electrons are held in the core.", "This is the lowest state found from 84 collinear starts. On the structure relaxed from parallel spins, rougher runs with fewer k-points give the states these energies in meV per Fe, by the share of pairs that are opposed: this order (all of Fe1–Fe2 at 3.50 Å, none of Fe2–Fe2 at 3.83 Å and none of Fe1–Fe1 at 5.42 Å), −384; 5/6 of Fe1–Fe2 at 3.50 Å, 1/4 of Fe2–Fe2 at 3.83 Å and 1/4 of Fe1–Fe1 at 5.42 Å, −334; 3/4 of Fe1–Fe2 at 3.50 Å, half of Fe2–Fe2 at 3.83 Å and 5/8 of Fe1–Fe1 at 5.42 Å, −311; parallel, 0. With each relaxed and with the full k-points, this state lies 345 meV per Fe below parallel spins. The list leaves out further states, from −309 up. In the list, the state at 0 is a metal.", "Parallel spins stay a metal, where this order has a gap. They may have missed a filling of the orbitals that would give them one too, so the difference between the two may not be a coupling of the spins, and isn't counted as one.", "Band gap (revPBE): 0.77 eV, from the top of the valence bands at Γ in the majority spin to the bottom of the conduction bands at Γ in the other. The least direct gap within one spin is 0.84 eV, at Γ."], "on_the_method": {"caveats": ["Parallel spins stay a metal, where this order has a gap. They may have missed a filling of the orbitals that would give them one too, so the difference between the two may not be a coupling of the spins, and isn't counted as one."]}}, "run_times": {"this_calculation": ["The learned potential PET-OMat, first guess at the structure, which DFT may not use (80 atoms): 15 s on 4 vCPUs (AMD EPYC).", "Our DFT code, revPBE single point, 86 runs (spin-polarised): from 26 s (80 atoms, 3×3×3 k-mesh, light settings) to 31 min (160 atoms, 16 k-points, light settings) on 16 vCPUs, summing to 4.8 h.", "Our DFT code, revPBE single point (80 atoms, 3×3×3 k-mesh, light settings): 95 s on 4 vCPUs (Intel Xeon).", "Our DFT code, revPBE single point, 4 runs (spin-polarised): from 1.9 min (80 atoms, 3×3×3 k-mesh, light settings) to 18 min (160 atoms, 32 k-points) on 32 vCPUs, summing to 42 min.", "Our DFT code, revPBE relaxation, 10 runs (80 atoms, spin-polarised): from 98 s (3×3×3 k-mesh, 4 steps) to 45 min (3×3×3 k-mesh, 12 steps) on 16 vCPUs, summing to 3.0 h.", "Our DFT code, revPBE relaxation, unfinished (160 atoms, 16 k-points, spin-polarised): 5.0 h on 16 vCPUs (Intel Xeon).", "Our DFT code, revPBE single point with band energies, 3 runs (80 atoms, 4×4×4 k-mesh, spin-polarised): from 2.2 min (bands at 2 k-points) to 6.5 min (bands at 22 k-points) on 16 vCPUs, summing to 13 min.", "Together these used 230 vCPU-hours."]}}